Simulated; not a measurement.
{"formula": "Th3N4", "space_group": "R-3m", "property": "spin–orbit splittings at the band edges", "method": {"name": "r²SCAN with spin–orbit coupling", "program": "dft", "known_error": "In our tests on 11 semiconductors with no atom heavier than tellurium, r²SCAN's split-off energies were typically 5% under the measured ones (in Carrier and Wei, arXiv:cond-mat/0403409), while its gaps are usually too narrow, and its spin splittings have had only one test against measurement (Sakano et al., arXiv:1205.3005)."}, "notes": ["The bands, and so the gap, were made self-consistent with spin–orbit coupling, with no atom moved.", "The crystal has an inversion, which with time reversal keeps every level twofold, so no band's spins are split.", "Coordinates of k are in the reciprocal axes of the conventional cell.", "The remaining notes are on the crystal's structure and ground state.", "The gap in r²SCAN is typically 20 to 30% too narrow, by our tests."], "values": {"r²SCAN_gap_without_the_coupling_eV": 1.78, "r²SCAN_gap_with_the_coupling_eV": 1.69, "valence_top_at": "near k = (0.32, 0.34, 0.99)", "conduction_bottom_at": "zone-boundary point k = (0, 0.5, 1)", "valence_spin_splitting_meV": 0, "valence_spin_splitting_coefficient_α_eV_Å": 0, "conduction_spin_splitting_meV": 0, "conduction_spin_splitting_coefficient_α_eV_Å": 0}, "measured": ["Measured: band gap 1.7 eV."], "structure": {"cell": {"a": 3.874, "c": 27.468}, "sites": [["Th", "3a", 0, 0, 0], ["Th", "6c", 0, 0, 0.2219], ["N", "6c", 0, 0, 0.1325], ["N", "6c", 0, 0, 0.377]], "relaxed_in": "r²SCAN", "starting_structure": "a measured one from the Crystallography Open Database"}, "ground_state": {"method": "r²SCAN", "program": "dft", "energy_above_hull_meV_per_atom": 0, "magnetic_order": "none"}, "notes_on_the_results": {"notes": ["Without the coupling, neither edge is a threefold level that lies clear of the other bands, so no split-off energy is given."]}, "run_times": {"this_property": ["r²SCAN+SOC single point with band energies (7 atoms, 100 k-points, with a search for the band edges over many further k-points): 11 s on 16 vCPUs (AMD EPYC)."]}}